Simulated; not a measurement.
{"formula": "Sr3MgTa2O9", "space_group": "P-3m1", "property": "Seebeck coefficient against doping and temperature", "of": {"carriers": "holes"}, "method": {"name": "Boltzmann equation at a constant relaxation time, on HSE06's bands with spin–orbit coupling, as our own script fitted them to its levels and r²SCAN's", "program": "The DFT code and BoltzTraP2 26.3.1", "known_error": "In our only tests with gaps over 1 eV in r²SCAN, on three oxides and TiCoSb, whose gaps reach 2.2 eV, it fell short of all 14 measured coefficients, typically by a third."}, "notes": ["BoltzTraP2 interpolated the bands from 131 k-points that symmetry leaves distinct, and misses further points near the edges by about 2 meV.", "Each mass is that of one parabolic band with as many holes and the same conductivity or Seebeck coefficient.", "The values without an axis are for grains of all orientations side by side.", "While one sign of carrier conducts, the coefficient depends on how the relaxation time changes with energy, and not on its length. The second set of values has scattering in proportion to the density of states, which in doped crystals missed measurements by more, nearly always falling short, and sometimes had the wrong sign.", "Doping only moves the Fermi level in the static crystal's bands, which is crude at 10²¹ per cm³. Phonon drag and polarons are left out, and whether the crystal can be so doped or so heated isn't calculated.", "The remaining notes are on the crystal's structure and ground state.", "A real form can lie above another if it is made at high pressure or temperature. DFT can also misrank two forms, as r²SCAN puts rutile above anatase, and hcp Co above bcc.", "In a wide-gap oxide of Ti, V, Nb, Ta, Mo or W, the gap in r²SCAN is typically 0 to 15% below the measured edge of absorption, by our tests."], "caution": "Some of these results are doubtful; see the notes after them.", "structure": {"cell": {"a": 5.656, "c": 6.954}, "sites": [["Sr", "1a", 0, 0, 0], ["Sr", "2d", "1/3", "2/3", 0.3376], ["Mg", "1b", 0, 0, 0.5], ["Ta", "2d", "1/3", "2/3", 0.8209], ["O", "3e", 0.5, 0, 0], ["O", "6i", 0.1692, 0.8308, 0.672]], "relaxed_in": "r²SCAN", "starting_structure": "a calculated one from the Materials Project"}, "values": {"net_doping_per_cm3": [1e+18, 1e+19, 1e+20, 1e+21], "seebeck_coefficient_microvolt_per_K": {"300 K": [715, 517, 321, 146], "600 K": [797, 598, 400, 206], "900 K": [831, 632, 434, 236]}, "seebeck_coefficient_with_scattering_by_density_of_states_microvolt_per_K": {"300 K": [645, 447, 256, 108], "600 K": [757, 559, 362, 180], "900 K": [804, 606, 408, 214]}, "seebeck_coefficient_by_axis_microvolt_per_K": {"a": {"300 K": [715, 517, 322, 146], "600 K": [798, 600, 402, 208], "900 K": [834, 635, 437, 239]}, "c": {"300 K": [714, 516, 320, 145], "600 K": [794, 596, 398, 203], "900 K": [825, 626, 428, 229]}}, "conductivity_over_relaxation_time_1e18_per_ohm_m_s": {"300 K": [0.015, 0.15, 1.5, 15], "600 K": [0.015, 0.15, 1.5, 14], "900 K": [0.014, 0.14, 1.4, 13]}, "conductivity_over_relaxation_time_by_axis_1e18_per_ohm_m_s": {"a": {"300 K": [0.016, 0.16, 1.6, 15], "600 K": [0.015, 0.15, 1.5, 15], "900 K": [0.014, 0.14, 1.4, 14]}, "c": {"300 K": [0.015, 0.15, 1.5, 15], "600 K": [0.014, 0.14, 1.4, 14], "900 K": [0.013, 0.13, 1.3, 13]}}, "fermi_level_below_the_valence_band_top_eV": {"300 K": [-0.14, -0.08, -0.02, 0.06], "600 K": [-0.35, -0.23, -0.11, 0.03], "900 K": [-0.57, -0.39, -0.21, -0.02]}, "conductivity_mass_in_electron_masses": {"300 K": [1.8, 1.8, 1.8, 1.9], "600 K": [1.9, 1.9, 1.9, 1.9], "900 K": [2.1, 2.1, 2.1, 2.1]}, "seebeck_mass_in_electron_masses": {"300 K": [5.5, 5.6, 5.6, 5.9], "600 K": [5.2, 5.2, 5.2, 5.1], "900 K": [4.5, 4.5, 4.5, 4.3]}, "highest_power_factor_over_relaxation_time_1e10_W_per_m_K2_s": {"300 K": 32, "600 K": 61, "900 K": 75}, "doping_at_that_power_factor_per_cm3": {"300 K": 1e+21, "600 K": 1e+21, "900 K": 1e+21}, "seebeck_coefficient_at_that_power_factor_microvolt_per_K": {"300 K": 146, "600 K": 206, "900 K": 236}, "gap_of_these_bands_eV": 4.8}, "ground_state": {"method": "r²SCAN", "program": "dft", "energy_above_hull_meV_per_atom": 10, "magnetic_order": "none"}, "notes_on_the_results": {"notes": ["The bands are r²SCAN's, corrected by a fit to HSE06's own levels at 37 k-points. Near the edges the fit misses a point that is left out of it by about 2 meV, on average.", "The bands have a gap of 4.80 eV, against a gap of 3.79 eV in r²SCAN with spin–orbit coupling.", "Within 0.3 eV of their top, the valence bands have maxima at A (one valley, shared by 3 bands). Valleys with a barrier of under 15 meV between them count as one.", "The highest power factor is sought among the dopings of 10¹⁷ to 10²¹ per cm³ that give the coefficient the carriers' own sign, and leave the Fermi level within 0.5 eV of the gap. At 300, 600 and 900 K it is still rising at one of those limits.", "The remaining notes are on the crystal's structure and ground state.", "The crystal lies 10 meV per atom above another structure of this formula, one from our own calculations in space group P-3c1."]}, "run_times": {"this_property": ["r²SCAN+SOC single point with band energies, 5 runs (15 atoms, 4×4×4 k-mesh): from 8 s (bands at 1 k-point) to 27 s (bands at 69 k-points) on 16 vCPUs (AMD EPYC), summing to 90 s.", "Gaussian-process model of a hybrid's correction to the bands, 3 runs: 1 s each on 4 vCPUs (Intel Xeon), summing to 3 s.", "HSE06+SOC single point with band energies, 2 runs (15 atoms, 18 k-points, light settings): 84 s (bands at 13 k-points) and 1.9 min (bands at 18 k-points) on 16 vCPUs (AMD EPYC).", "BoltzTraP2, band interpolation and Boltzmann transport (15 atoms, 12 bands, 131 irreducible k-points): 4 s on 4 vCPUs (Intel Xeon).", "BoltzTraP2, band interpolation and search for valleys (15 atoms, 12 bands, 131 irreducible k-points): 2 s on 4 vCPUs (Intel Xeon).", "Together these used 78 vCPU-minutes."]}}